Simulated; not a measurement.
{"formula": "Au3TaSe4", "space_group": "P-43m", "property": "relaxed structure and formation energy", "method": {"name": "r²SCAN+rVV10", "program": "dft"}, "notes": ["A learned potential took the relaxation's first steps, and DFT finished it. No distortion of lower symmetry was looked for, except any that an order of spins or orbitals brings, so the crystal may be unstable against one.", "The values with spin–orbit coupling rest on a further run, with no atom moved. All the others leave it out.", "The hull is built from a list of measured and predicted phases of these elements, in the same method. Most of those were relaxed by a learned potential and then loosely by DFT, which in a few left the potential's cell as it was.", "In our tests the cohesive energies of 22 transition metals missed by 0.4 eV per atom on average, and a compound carries its elements' errors in proportion.", "The formation energy is relative to fcc Au, bcc Ta and trigonal Se.", "Our list of phases has no other structure of this formula, so none was compared."], "caution": "Some of these results are doubtful; see the notes after them.", "values": {"formation_energy_eV_per_atom": -0.292, "energy_above_hull_meV_per_atom": 112, "cohesive_energy_eV_per_atom": 4.11, "band_gap_eV": 0.66, "gap_is_direct": false, "least_direct_gap_eV": 1.06, "density_g_per_cm3": 8.31, "volume_Å3_per_atom": 27.16, "magnetic_order": "none", "formation_energy_with_spin_orbit_eV_per_atom": -0.287, "band_gap_with_spin_orbit_eV": 0.62, "least_direct_gap_with_spin_orbit_eV": 0.79, "dimensions_of_bonding": 3, "is_polar": false, "nearest_neighbours_Å": {"Ta–Se": 2.51, "Au–Se": 2.57}, "neighbours": {"Au": "4 Se at 2.57 Å and 2 Ta at 3.01 Å [AuSe₄ tetrahedron]", "Ta": "4 Se at 2.51 Å and 6 Au at 3.01 Å [TaSe₄ tetrahedron]", "Se": "1 Ta at 2.51 Å and 3 Au at 2.57 Å"}, "lowest_mixture_of_other_formulas": [{"formula": "TaSe3", "space_group": "P2_1/m", "share_of_atoms": 0.5, "formation_energy_eV_per_atom": -0.762, "structure_is_from": "the Materials Project"}, {"formula": "AuSe", "space_group": "C2/m", "share_of_atoms": 0.25, "formation_energy_eV_per_atom": -0.088, "structure_is_from": "the Materials Project"}, {"formula": "Au", "share_of_atoms": 0.25}], "energy_above_that_mixture_meV_per_atom": 112}, "structure": {"cell": {"a": 6.012}, "sites": [["Au", "3c", 0, 0.5, 0.5], ["Ta", "1b", 0.5, 0.5, 0.5], ["Se", "4e", 0.259, 0.259, 0.259]], "relaxed_in": "r²SCAN+rVV10", "before_relaxation": {"source": "a guess, made by putting other elements into another crystal's structure, and relaxing or resizing it with learned potentials", "space_group": "P-43m", "cell": {"a": 6.002}, "sites": [["Au", "3c", 0, 0.5, 0.5], ["Ta", "1b", 0.5, 0.5, 0.5], ["Se", "4e", 0.2587, 0.2587, 0.2587]]}}, "notes_on_the_results": {"notes": ["With a gap as narrow as this crystal's, r²SCAN+rVV10 can put the wrong valley lowest, as it does in Ge.", "Through its 4 Se, Au shares edges with 2 Ta, and corners with 8 Au (Au–Se–Au 111°). Through its 4 Se, Ta shares edges with 6 Au.", "The relaxed crystal is itself among the listed phases, one built by analogy with a form of Cu₃TaSe₄.", "No moments survive from a start with parallel spins.", "The band gap is indirect, from R to Γ. The least direct gap lies at Γ.", "At its size, the gap in r²SCAN+rVV10 is typically 20 to 40% too narrow, by our tests, and can be under half the real one."], "on_the_method": {"known_error": "On compounds with a large volume per atom in our tests, it missed measured formation enthalpies by 0.06 eV per atom and volumes by 1.7% on average. Its competing phases and elements may have used any of our builds. Put on one zero, their energies agreed within 0.13 meV per atom in nine of ten, but about one magnetic run in fifty ended in another state."}}, "run_times": {"relaxation_and_ground_state": ["The learned potential PET-MAD, first guess at the structure, which DFT may not use (8 atoms): 8 s on 4 vCPUs (AMD EPYC).", "r²SCAN+rVV10 single point, 3 runs (8 atoms): from 10 s (256 k-points) to 13 s (54 k-points, spin-polarised) on 4 vCPUs (AMD EPYC), summing to 33 s.", "r²SCAN+rVV10 relaxation (8 atoms, 5×5×5 k-mesh, 4 steps): 13 s on 4 vCPUs (AMD EPYC).", "r²SCAN+rVV10 single point with band energies, 2 runs (8 atoms, 5×5×5 k-mesh): 11 s (bands at 11 k-points) and 17 s (bands at 36 k-points) on 4 vCPUs (AMD EPYC).", "r²SCAN+rVV10+SOC single point with band energies (8 atoms, 54 k-points, bands at 8 k-points): 28 s on 4 vCPUs (AMD EPYC).", "Together these used 7.3 vCPU-minutes."]}}